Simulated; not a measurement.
{"formula": "WPdPt14", "space_group": "P4/mmm", "property": "optical response and colour of a metal", "method": {"name": "r²SCAN", "program": "dft", "known_error": "In our tests on 21 metals, its reflectance near 633 nm missed the measured one by 4 percentage points in the median, but by 19 to 28 in copper, TiN and AuAl₂, and in an earlier test by 38 in VN."}, "notes": ["The spectrum is that of independent particles, without local fields or spin–orbit coupling. The free electrons' damping isn't calculated, but taken as 0.1 eV. The transitions between bands are smeared by 0.1 eV, and their lifetimes, which would smooth peaks and dips, are left out.", "A reflectance is a flat surface's at normal incidence, and the colour is that of its mirror reflection in daylight. They and ε are means over polarisations. The film is free-standing and has that mean ε, and the sunlight is AM1.5G. The sphere is far smaller than the wavelength, and a value for a range is a mean over photon energy.", "The lowest plasmon is taken as the first energy at which ε₁ rises through zero with an ε₂ under 2, or under 5 if that zero is sharp."], "values": {"unscreened_plasma_energy_of_free_electrons_eV": 4.65, "least_unscreened_plasma_energy_over_polarisations_eV": 4.09, "polarisation_of_plasmon_and_onset": "across c", "lowest_plasmon_eV": null, "interband_onset_eV": null, "reflectance_percent": {"450 nm": 73, "550 nm": 74, "633 nm": 77, "650 nm": 77}, "permittivity_at_633_nm": {"ε1": -24, "ε2": 28}, "interband_ε2": {"0.5 eV": 198, "0.75 eV": 98, "1 eV": 63, "1.25 eV": 64, "1.5 eV": 47, "2 eV": 27, "3 eV": 12, "5 eV": 5.4}, "plasmonic_quality_−ε1/ε2_at_633_nm": 0.87, "colour_CIELAB": {"L*": 89, "a*": 1, "b*": 1, "C*": 2}, "sunlight_absorbed_by_an_opaque_piece_percent": 23, "daylight_through_a_10_nm_film_percent": 14, "width_of_hyperbolic_range_eV": 0.0, "absorption_of_a_small_sphere_in_water_um2_per_um3": {"400 to 700 nm": 9.8, "700 to 1350 nm": 2.1}, "mean_interband_ε2_from_800_to_2500_nm": 83}, "structure": {"cell": {"a": 5.578, "c": 7.842}, "sites": [["W", "1a", 0, 0, 0], ["Pd", "1c", 0.5, 0.5, 0], ["Pt", "1b", 0, 0, 0.5], ["Pt", "1d", 0.5, 0.5, 0.5], ["Pt", "2e", 0, 0.5, 0.5], ["Pt", "2f", 0, 0.5, 0], ["Pt", "8r", 0.2468, 0.2468, 0.2437]], "relaxed_in": "r²SCAN", "starting_structure": "a calculated one from the Alexandria database"}, "ground_state": {"method": "r²SCAN", "program": "dft", "energy_above_hull_meV_per_atom": 20, "magnetic_order": "none"}, "notes_on_the_results": {"notes": ["The free electrons' plasma energy is 4.65 eV (4.9 across c and 4.1 along c). The plasmon is given for light polarised across c, where the crystal conducts best. That polarisation's ε₁ first rises through zero at 6.61 eV, but with an ε₂ of 3.7 that is too damped to count as a plasmon. With such a loss a zero counts only if its width is under a fifth of its energy, and this one's width is 3.93 eV. That polarisation has no plasmon up to 24 eV.", "For light polarised across c, the ε₂ of the transitions between bands is already over 1 at 0.3 eV, the lowest energy that is looked at, so no onset is given.", "The absorption of a small sphere of it in water has no strong, clear peak between 0.5 and 5 eV, but rises to 98 μm² per μm³ by 5 eV. The sphere's plasmon needs ε₁ near −3.5 and a small ε₂.", "From 6.62 eV to 6.74 eV, ε₁ is negative for one polarisation and positive for another. But to count as hyperbolic it has to be larger in size than ε₂ in both, and no such range is 0.05 eV wide. Within that stretch it comes nearest at 6.69 eV, where ε is 0.12 + 3.8i across c and −0.12 + 3.5i along c."]}, "run_times": {"this_property": ["r²SCAN single point with independent-particle optics (16 atoms, 256 k-points, 299 bands, k·p interpolation between the k-points): 11 min on 4 vCPUs (Intel Xeon)."]}}